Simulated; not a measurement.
{"formula": "Rb3Eu(BO3)2", "space_group": "Pnnm", "property": "Bader charges", "method": {"name": "r²SCAN, with Bader's analysis of the density", "program": "our DFT code", "known_error": "In our tests on over 100 crystals, our DFT code's and VASP's mean charges of an element differed by 0.01 e in the median, and by about 0.3 e at most, in perchlorates, where our DFT code's match a calculation with all the electrons."}, "notes": ["A Bader charge is not an oxidation state: in a salt it's usually smaller, and in an alloy it also counts how the atoms share the space.", "Our own script averages the atoms' charges, and gives any maximum of the density on a bond between two like atoms of a non-metal or metalloid to those atoms.", "The remaining notes are on the crystal's structure and ground state.", "r²SCAN puts Eu's filled 4f levels too high, which narrows the gap of a compound of divalent Eu or closes it, and its volume can be 5% too small. It also binds trivalent Eu too weakly, by about 0.6 eV for each Eu atom beyond its usual error, in our test against measurement.", "Beside the open 4f shell of trivalent Ce, Eu or Yb, the gap in r²SCAN usually opens at the 4f levels, and was 4 to 8 times too narrow in our tests on five oxides.", "r²SCAN can choose the wrong magnetic order, or give one to a crystal that really has none."], "caution": "The crystal's structure or ground state is in some doubt; see the notes after the results.", "structure": {"cell": {"a": 7.104, "b": 9.61, "c": 5.695}, "sites": [["Rb", "2a", 0, 0, 0], ["Rb", "4g", 0.2298, 0.3335, 0], ["Eu", "2d", 0, 0.5, 0.5], ["B", "4g", 0.2305, 0.6672, 0], ["O", "4g", 0.3074, 0.7997, 0], ["O", "8h", 0.191, 0.6009, 0.211]], "relaxed_in": "r²SCAN", "starting_structure": "a guess, made by putting other elements into another crystal's structure, and relaxing or resizing it with learned potentials"}, "values": {"mean_charges_e": {"Rb": 0.84, "Eu": 2.13, "B": 2.39, "O": -1.57}, "mean_basin_volumes_Å3": {"Rb": 24.6, "Eu": 15.4, "B": 1.8, "O": 16.8}}, "ground_state": {"method": "r²SCAN", "program": "our DFT code", "energy_above_hull_meV_per_atom": 0, "magnetic_order": "ferromagnetic"}, "notes_on_the_results": {"notes": ["The remaining notes are on the crystal's structure and ground state.", "Its Eu has a moment of about 6 μB, which marks it as trivalent, or nearly so. The real trivalent ion has no moment in its ground state, since its orbital moment, which is left out here, cancels its spin. r²SCAN also puts its one empty majority-spin 4f level at or just above the Fermi level, which closes any real gap or makes it far too narrow."]}, "run_times": {"this_property": ["Our DFT code, r²SCAN single point with Bader charges (24 atoms, 128 k-points, spin-polarised): 2.9 min on 16 vCPUs (AMD EPYC)."]}}